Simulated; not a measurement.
{"defect": "C in place of Si", "place": "0.9 Å into the amorphous SiO₂ from interface 2, the C face, (000-1), of 4H-SiC under SiO₂", "stack": "SiO₂ on the polar faces of 4H-SiC", "series": ["C on the Si site of amorphous SiO₂ in a stack of SiO₂ on the polar faces of 4H-SiC, by its depth at interface 2, the C face, (000-1), of 4H-SiC under SiO₂", "an impurity on one Si site of amorphous SiO₂ (at atom Si206) in a stack of SiO₂ on the polar faces of 4H-SiC, by its element"], "model": "The clean cell has 282 atoms and is 11.1 × 11.1 Å in the plane. It repeats 15 Å of 4H-SiC and 11 Å of amorphous SiO₂, with no vacuum. In the plane the 4H-SiC has r²SCAN's lattice constant (a = 3.078 Å). The film is one small, fully bonded network of about 2.2 g/cm³, which stands in for the glass. Interface 1 has 11 Si–O bonds to the film, with one C adatom on three Si. Interface 2 has eight C–Si and three C–O bonds to the film. The cell is one of 48 networks that were annealed by switching bonds under a model of springs, with eight H atoms on chosen sorts of site. The learned potential PET-MAD relaxed the lowest, and r²SCAN chose among eight for a low energy, a clean gap, a small field in the channel and a usual density. The cell was aged until 47 anneals and pushes with PET-MAD proposed nothing that r²SCAN put 0.01 eV lower. r²SCAN then relaxed its atoms and its period. A real interface has many local structures, and this is only one.", "method": "Plane-wave PAW DFT in our DFT code, with waves that fade out about a cutoff of 510 eV and end at 561, the one k-point (¼, ¼, ¼) and 0.01 eV of Gaussian smearing. The meta-GGA r²SCAN and the screened hybrid HSE06 each relaxed all the atoms, at a fixed lattice. The learned potential PET-MAD, which knows no charge, relaxed 48 starts near this site and proposed 9 forms. Rough neutral single points, and then the relaxed states' orbitals, suggested which charges could be stable with the Fermi level between about -1.6 and 4.7 eV on HSE06's scale below. No charge past ±4 was tried, nor past ±2 in a cell that differs from the clean one only by an O atom or an added H. r²SCAN relaxed the likeliest forms, and some that were built by rule, with the charge +2, +1, 0, −1 or −2. In each charge that it held, it also relaxed any new form among the lowest two that another learned potential found from those forms and 32 or more distortions. That search had two rounds, whose starts and forms are counted together, repeats included. The second had more and other distortions, and handed up to twice as many forms to r²SCAN. HSE06 relaxed the lowest of them and further starts, with the charge 0, −1 or −2. Each charge's lowest state was then solved again, in every functional, with a free spin and a search for lower electronic states. A charge counts only if it stays at the defect. Its periodic images are removed by this study's own solution of Komsa and Pasquarello's model, with a Gaussian charge and a fitted dipole between layers of calculated permittivity, lined up at the far atoms. As a check, HSE06 relaxed each state again in a cell of twice the area, without that search. A layer's band edges are calculated apart, in the same functional on a k-mesh, and lined up by the potential at its inner atoms. They are the bulk material's, and lack a thin layer's confinement, though a monolayer's are those of the lone sheet. A crystal's have r²SCAN's shift from spin–orbit coupling, which nothing else has, and a glass's lie in the tails of its bands. No energy has vibrations or temperature.", "known_errors": "Against 10 measured levels of dangling bonds at Si and SiC under SiO₂, HSE06 was 0.58 eV off on average (28% of the gap). That failed our check, as it did no better between like cases than predicting no change. On Si its +1/0 levels were on average 0.31 eV too low (28%), and its 0/−1 levels 0.13 eV too high (12%). On SiC those of a C adatom over a second-layer C, which may not be the measured centre, were 2.01 eV too high (62%). On the hollow site, which was tried afterwards, its +1/0 level was 0.43 eV too low (13%), and its 0/−1 level 0.92 eV too high (28%). Against 46 measured levels of main-group defects in bulk crystals, placed in the middle of such stacks' channels, HSE06 gave a value for 43, and was 0.13 eV off on average (7% of the gap). That missed our marks, but beat predicting no change between like cases. Against 24 measured levels of transition metals placed likewise, HSE06 was 0.18 eV off on average (13% of the gap). That passed our check. Against 9 measured levels in insulators, which are less surely assigned, HSE06 gave a value for 7, and was 0.54 eV off on average (8% of the insulator's calculated gap), mostly too low. That missed our marks, but beat predicting no change between like cases. Against 36 measured valence offsets at insulators, HSE06 was 0.73 eV off on average (36% of their size), mostly too low. That missed our marks, but beat predicting no change between like cases. HSE06's isotropic hyperfine couplings were a median of 22% from 9 measured ones. That missed our marks, but beat predicting no change between like cases. This stack's HSE06 barrier for holes from 4H-SiC into amorphous SiO₂, at its (0001) face, is 0.64 eV (23%) under the median of 4 laboratories' measurements, which span 1.1 eV. This stack's HSE06 barrier for electrons from the valence edge of 4H-SiC into amorphous SiO₂, at its (0001) face, is 0.72 eV (12%) under one laboratory's measurement. A 4×4 k-mesh moved r²SCAN's formation energies of seven defects by up to 0.03 eV (about 1%) in a stack on Si that is 12 Å wide, and a Si vacancy's by 0.18 eV (about 5%) in one of 11 Å. The search for forms had one round unless the method says two, and it can miss a lower one, above all in a glass. After one round, a harder search put some charge over 0.1 eV lower in r²SCAN in 18 of 70 random defects, by 0.55 eV on average (19% of those formation energies) and up to 1.3. After two, a third round did so in 8 of 50 others, by 0.47 eV on average (23% of those formation energies) and up to 1.0. A state with fewer than two unpaired electrons had our DFT code's light search for lower electronic states, and its standard one lowered none of 180 such states. In 139 defects, VASP's r²SCAN levels on the same structures differed by 0.02 eV on average (0.8% of the first layer's HSE06 gap).", "notes": ["The defect may have further levels in its own layer's wider gap, since a charge whose orbital lies in the bands of 4H-SiC can't be kept on it here.", "At a level outside the gap of 4H-SiC, one of the two charges would in time give its carrier to those bands. It stays at the defect here, since this thin cell's gap is wider or its own atoms hold it."], "conventions": "Edges, levels and orbitals count from each functional's own valence edge of 4H-SiC, where that layer comes nearest to the defect. A formation energy has the Fermi level there, and exchanges atoms with graphite and Si. A solid element has its r²SCAN structure, a dense k-mesh, and no spin unless it's Cr, Mn, Fe, Co or Ni. Atoms keep their numbers in the clean stack. The near atoms' places count from the defect's centre, with z across the layers. Each is at its periodic image nearest that, so a bond may cross the cell's edge. An IAO charge is an atom's charge in our DFT code's intrinsic atomic orbitals. A distortion includes any shift of whole layers against each other, which so small a cell can exaggerate.", "the_site_in_the_clean_stack_in_HSE06": {"atoms": [{"atom": "Si206", "bonds_angstrom": ["O 1.598", "O 1.605", "O 1.612", "C 1.846"], "bond_angles_degrees": [105.8, 107.1, 109.1, 110.7, 110.8, 113.3], "iao_charge": 1.66}]}, "band_edges_eV": {"HSE06": {"4H-SiC": {"valence": 0.0, "conduction": 3.13}, "amorphous SiO₂": {"valence": -2.31, "conduction": 5.16}}, "HISS": {"4H-SiC": {"valence": 0.0, "conduction": 3.67}, "amorphous SiO₂": {"valence": -2.63, "conduction": 5.91}}, "TASK": {"4H-SiC": {"valence": 0.0, "conduction": 2.96}, "amorphous SiO₂": {"valence": -2.07, "conduction": 6.42}}, "r²SCAN": {"4H-SiC": {"valence": 0.0, "conduction": 2.6}, "amorphous SiO₂": {"valence": -1.88, "conduction": 4.48}}, "G₀W₀ from HSE06, in the bulk crystal, on HSE06's scale, with no like correction to the defect's levels": {"known_error": "G₀W₀'s edges aren't shown to be better than the hybrids'. It has no vertex terms or vibrations, its gap of Si is 1.41 eV, or 26% over the 1.12 measured at room temperature, and a start from r²SCAN made seven crystals' gaps 6 to 15% narrower.", "4H-SiC": {"valence": -0.68, "conduction": 3.01}}}, "lowest held charges as the Fermi level rises through the gap of 4H-SiC": {"HSE06": ["0"], "HISS": ["0"], "TASK": ["0"], "r²SCAN": ["0"]}, "charge_transition_levels": [{"charges": "0/−1", "eV": {"HSE06": 5.1, "HISS": 5.57, "TASK": 4.62, "r²SCAN": 4.48}, "against 4H-SiC": {"over the conduction edge": ["HSE06", "HISS", "TASK", "r²SCAN"]}, "in_HSE06": {"both_charges_can_be_the_lowest": false, "mass_weighted_distortion_angstrom_root_u": 5.9, "note": "The two charges differ in their bonds, so the distortion and any relaxation energy include that rebonding, which may have a barrier.", "from the edges of 4H-SiC, eV": {"over_valence": 5.1, "under_conduction": -1.97}, "from the edges of amorphous SiO₂, eV": {"over_valence": 7.42, "under_conduction": 0.06}, "at the fixed atoms of charge −1": {"vertical_level_eV": 2.34, "relaxation_energy_eV": 2.77}, "eV in a cell of twice the area": 5.21}}, {"charges": "0/−2", "eV": {"HSE06": 4.47, "HISS": 4.95, "TASK": 4.06, "r²SCAN": 3.95}, "against 4H-SiC": {"over the conduction edge": ["HSE06", "HISS", "TASK", "r²SCAN"]}, "in_HSE06": {"both_charges_can_be_the_lowest": true, "mass_weighted_distortion_angstrom_root_u": 7.1, "note": "The two charges differ in their bonds, so the distortion and any relaxation energy include that rebonding, which may have a barrier.", "from the edges of 4H-SiC, eV": {"over_valence": 4.47, "under_conduction": -1.34}, "from the edges of amorphous SiO₂, eV": {"over_valence": 6.78, "under_conduction": 0.69}, "eV in a cell of twice the area": 4.5}}, {"charges": "−1/−2", "eV": {"HSE06": 3.84, "HISS": 4.32, "TASK": 3.5, "r²SCAN": 3.42}, "against 4H-SiC": {"over the conduction edge": ["HSE06", "HISS", "TASK", "r²SCAN"]}, "in_HSE06": {"both_charges_can_be_the_lowest": false, "mass_weighted_distortion_angstrom_root_u": 2.1, "note": "The two charges differ in their bonds, so the distortion and any relaxation energy include that rebonding, which may have a barrier.", "from the edges of 4H-SiC, eV": {"over_valence": 3.84, "under_conduction": -0.71}, "from the edges of amorphous SiO₂, eV": {"over_valence": 6.15, "under_conduction": 1.32}, "at the fixed atoms of charge −2": {"vertical_level_eV": 2.37, "relaxation_energy_eV": 1.47}, "eV in a cell of twice the area": 3.79}}], "U = E(q+1) + E(q−1) − 2E(q), in eV, by q": {"−1": {"HSE06": -1.26, "HISS": -1.25, "TASK": -1.12, "r²SCAN": -1.06}}, "charge_states": [{"charge": "0", "formation_energy_eV": {"HSE06": 4.94, "HISS": 5.26, "r²SCAN": 5.19}, "in_HSE06": {"net_spin_moment_mu_B": 0, "atoms": [{"atom": "C283", "bonds_angstrom": {"O237": 1.377, "O266": 1.398, "O251": 1.404, "C11": 1.564}, "bond_angles_degrees": [105.1, 107.0, 108.7, 110.2, 111.8, 113.8], "iao_charge": 0.63}], "new_bonds_angstrom": {"C11–C283": 1.56, "O237–C283": 1.38, "O251–C283": 1.4, "O266–C283": 1.4}, "largest_move_of_a_host_atom_angstrom": {"within 5 Å": 0.36, "beyond": 0.11}, "included_correction_for_periodic_images_eV": 0.0, "near_atoms_angstrom": {"C283": [0.0, 0.0, 0.0], "O237": [0.8, -0.98, -0.53], "O266": [0.52, 1.2, -0.5], "O251": [-1.29, -0.14, -0.53], "C11": [0.0, -0.09, 1.56], "Si209": [0.9, -2.6, -0.3], "Si213": [1.99, 1.93, -0.3], "Si16": [-1.27, 1.1, 2.26], "Si27": [1.71, 0.38, 2.24], "Si198": [-2.82, 0.31, -0.15], "Si21": [-0.44, -1.83, 2.22], "H187": [-0.93, 2.82, 0.56], "H186": [2.96, -0.82, 0.57], "H185": [-2.16, -2.41, 0.59], "C5": [2.17, 2.07, 1.55], "C2": [-0.86, 2.82, 1.65], "O273": [-0.35, -3.22, -1.1]}}, "change of HSE06's formation energy in a cell of twice the area, eV": -0.07}, {"charge": "−1", "formation_energy_eV": {"HSE06": 10.05, "HISS": 10.84, "r²SCAN": 9.67}, "in_HSE06": {"net_spin_moment_mu_B": 1, "atoms": [{"atom": "C283", "bonds_angstrom": {"O251": 1.34, "O237": 1.35, "C11": 1.477}, "bond_angles_degrees": [114.4, 118.6, 125.6], "iao_charge": 0.34}], "new_bonds_angstrom": {"C11–C283": 1.48, "O237–C283": 1.35, "O251–C283": 1.34}, "largest_move_of_a_host_atom_angstrom": {"within 5 Å": 0.59, "beyond": 0.46}, "hirshfeld_spins": {"C283": 0.41, "O237": 0.11, "O251": 0.1, "Si21": 0.07}, "hyperfine_couplings_MHz": [{"atom": "C283", "isotope": "C-13", "isotropic": 95.3, "principal_values": [30.0, 30.4, 225.4]}, {"atom": "Si21", "isotope": "Si-29", "isotropic": -51.3, "principal_values": [-59.6, -48.3, -46.0]}, {"atom": "Si27", "isotope": "Si-29", "isotropic": -36.6, "principal_values": [-44.5, -33.0, -32.4]}, {"atom": "O251", "isotope": "O-17", "isotropic": -9.0, "principal_values": [-41.6, 6.7, 7.8]}], "localised_orbitals": [{"eV": 2.78, "spin": "up", "filling": 1.0, "share_on_the_near_atoms": 0.86, "largest_shares": {"C283": 0.38, "O251": 0.11, "O237": 0.1, "C11": 0.07}}], "included_correction_for_periodic_images_eV": 0.14, "near_atoms_angstrom": {"C283": [-0.28, -0.45, 0.21], "O237": [0.76, -0.91, -0.52], "O251": [-1.35, -0.1, -0.52], "C11": [-0.06, -0.1, 1.63], "O266": [0.52, 1.97, -0.82], "Si209": [0.92, -2.54, -0.28], "Si27": [1.69, 0.43, 2.17], "Si16": [-1.29, 1.13, 2.27], "Si198": [-2.87, 0.36, -0.14], "H187": [-0.85, 2.75, 0.55], "Si21": [-0.45, -1.83, 2.26], "Si213": [2.01, 2.14, -0.46], "H186": [2.96, -0.79, 0.57], "H185": [-2.17, -2.4, 0.62], "C5": [2.17, 2.09, 1.5], "C2": [-0.87, 2.83, 1.65], "O273": [-0.29, -3.23, -1.11]}}, "change of HSE06's formation energy in a cell of twice the area, eV": 0.03}, {"charge": "−2", "formation_energy_eV": {"HSE06": 13.89, "HISS": 15.16, "r²SCAN": 13.09}, "in_HSE06": {"net_spin_moment_mu_B": 0, "atoms": [{"atom": "C283", "bonds_angstrom": {"O251": 1.403, "O237": 1.41, "C11": 1.529, "Si21": 2.116}, "bond_angles_degrees": [58.3, 109.5, 113.7, 117.7, 120.8, 126.2], "iao_charge": 0.09}], "new_bonds_angstrom": {"C11–C283": 1.53, "Si21–C283": 2.12, "O237–C283": 1.41, "O251–C283": 1.4}, "largest_move_of_a_host_atom_angstrom": {"within 5 Å": 0.76, "beyond": 0.53}, "localised_orbitals": [{"eV": 2.73, "spin": "both", "filling": 1.0, "share_on_the_near_atoms": 0.83, "largest_shares": {"C283": 0.32, "O237": 0.11, "C11": 0.09, "O251": 0.09}}], "included_correction_for_periodic_images_eV": 0.52, "near_atoms_angstrom": {"C283": [-0.28, -0.7, 0.31], "O237": [0.87, -0.8, -0.5], "O251": [-1.35, -0.19, -0.46], "C11": [-0.02, -0.06, 1.67], "O266": [0.51, 2.14, -0.84], "Si209": [0.86, -2.42, -0.23], "Si27": [1.69, 0.43, 2.18], "Si21": [-0.45, -1.81, 2.1], "Si16": [-1.27, 1.13, 2.27], "Si198": [-2.83, 0.32, -0.13], "H187": [-0.84, 2.76, 0.55], "Si213": [2.0, 2.18, -0.47], "H186": [2.96, -0.8, 0.59], "H185": [-2.26, -2.41, 0.62], "C5": [2.18, 2.09, 1.49], "O273": [-0.26, -3.19, -1.13], "C2": [-0.87, 2.84, 1.66]}}, "change of HSE06's formation energy in a cell of twice the area, eV": -0.01}], "to_add_to_HSE06's_formation_energies_eV": {"with C from 4H-SiC that is in equilibrium with the element Si": 0.55, "with Si from amorphous SiO₂ that is in equilibrium with the element O": -8.58}, "charges_tried_and_not_held": {"r²SCAN": {"+2": "a hole lay in the stack's own filled states, wholly or in part", "+1": "a hole lay in the stack's own filled states, wholly or in part"}}, "agreement_of_the_functionals": {"formation_energies_of_one_sign": "3 of 3"}, "run_times": ["r²SCAN relaxation in our DFT code (282 atoms): 48 s on 16 vCPUs (AMD EPYC).", "search of the defect's forms with the learned potential PET-MAD, 2 runs (282 atoms): 202 to 329 s each on 16 vCPUs (Intel Xeon).", "r²SCAN single point with a search for lower states in our DFT code (282 atoms): 100 s on 16 vCPUs (AMD EPYC).", "r²SCAN rough single points on the proposed forms in our DFT code, 2 runs (282 atoms): 18 to 105 s each on 16 vCPUs (AMD EPYC, Intel Xeon 6975P-C).", "r²SCAN relaxation in our DFT code, 9 runs (282 atoms): 11 to 23 s each on one H100.", "relaxations with a learned potential, and not DFT, 6 runs (282 atoms): 7 to 14 s each on one shared H100.", "r²SCAN single point with a search for lower states in our DFT code, 3 runs (282 atoms): 11 to 13 s each on one H100.", "HSE06 relaxation in our DFT code (282 atoms): 221 s on 16 vCPUs (AMD EPYC).", "HSE06 single point with a search for lower states in our DFT code (282 atoms): 29 s on one H200.", "HSE06 relaxation in our DFT code, 6 runs (282 to 564 atoms): 17 to 85 s each on one H100.", "HSE06 single point with a search for lower states in our DFT code, 5 runs (282 atoms): 30 to 36 s each on one H100.", "HISS single point with a search for lower states in our DFT code, 3 runs (282 atoms): 63 to 76 s each on one H100.", "HISS single point with a search for lower states in our DFT code (282 atoms): 53 s on one H200.", "TASK single point with a search for lower states in our DFT code, 3 runs (282 atoms): 11 to 15 s each on one H100.", "TASK single point with a search for lower states in our DFT code (282 atoms): 84 s on 16 vCPUs (AMD EPYC).", "HSE06 relaxation in our DFT code (564 atoms): 32 s on one H200."]}